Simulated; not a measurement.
{"formula": "Cs2RuBr5Cl", "space_group": "I4mm", "property": "band gap", "method": {"name": "HSE06, without phonons or spin–orbit coupling", "program": "dft", "known_error": "In our one test on a magnet of a 4d or 5d metal HSE06's gap was about 2 eV wider than the measured one, and in 44 magnetic insulators of 3d metals it missed by 0.7 eV on average."}, "notes": ["Whether the gap is direct is judged in the zone of the magnetic cell, which is twice as large as the crystal's primitive cell and folds its bands.", "The remaining notes are on the crystal's structure and ground state.", "r²SCAN+rVV10 can choose the wrong magnetic order, or give one to a crystal that really has none."], "caution": "The crystal's structure or ground state is in some doubt; see the notes after the results.", "structure": {"cell": {"a": 7.527, "c": 10.282}, "sites": [["Cs", "4b", 0, 0.5, 0], ["Ru", "2a", 0, 0, 0.2492], ["Br", "2a", 0, 0, 0.4892], ["Br", "8c", 0.2362, 0.2362, 0.2499], ["Cl", "2a", 0, 0, 0.0234]], "relaxed_in": "r²SCAN+rVV10", "starting_structure": "a calculated one from the Alexandria database"}, "values": {"band_gap_eV": 1.67, "gap_type": "indirect", "least_direct_gap_eV": 1.71}, "ground_state": {"method": "r²SCAN+rVV10", "program": "dft", "energy_above_hull_meV_per_atom": 3, "band_gap_eV": 0.34, "magnetic_order": "antiferromagnetic"}, "notes_on_the_results": {"notes": ["The remaining notes are on the crystal's structure and ground state.", "The ground state leaves out spin–orbit coupling, which is strong on Ru, and can change or remove the moments, and with them the order and any gap."]}, "run_times": {"this_property": ["HSE06 single point with band energies (18 atoms, 18 k-points, bands at 4 k-points, spin-polarised): 37 s on 16 vCPUs (AMD EPYC)."]}}